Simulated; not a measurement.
{"series": "Ions by the loss of I from PHₙI, in the gas", "what_changes": "the number of H ligands, n", "about": "These values are gathered from the members' own records, and the series may have further members that aren't given here. A pair of members is compared in the methods that have both. The methods disagree on it if two put it in opposite orders, each by more than any stated margin, and it's otherwise too close to tell if one is within that margin. Signs are counted likewise. A percentage is null where the mean size is within the margin. Agreement between methods doesn't show that they're right.", "quantities": [{"quantity": "the threshold at 0 K of dissociative attachment, with the electron on what is lost, in eV", "methods_and_checks": ["A threshold is the least energy that an electron has to bring for the parts at rest, with no barrier or resonance calculated, and a negative one means that the step gives out energy. Single points in PySCF, in a triple-zeta basis with diffuse functions (quadruple zeta for CCSD(T)), on ωB97X-D3(BJ) structures, with a shared spin–orbit shift and, unless the value is vertical, zero-point energy. A member may never have been made. Each ion has the lowest form that any start reached. Other isomers weren't searched for, and may lie lower. Thresholds of attachment aren't checked against measurements."], "members": [{"member": "e⁻ + PI → P + I⁻", "ωB97M-V": -0.8, "PBE0-D3(BJ)": -0.63, "r²SCAN-D4": -0.66, "B2GP-PLYP-D3(BJ)": -0.79, "CCSD(T)": -0.93}, {"member": "e⁻ + PH2I → PH2 + I⁻", "ωB97M-V": -0.83, "PBE0-D3(BJ)": -0.79, "r²SCAN-D4": -0.92, "B2GP-PLYP-D3(BJ)": -0.84, "CCSD(T)": -0.88}], "agreement": {"margin": 0.05, "all methods": {"on_each_member's_sign": {"agree": 2, "disagree": 0}, "on_each_pair's_order": {"agree": 0, "disagree": 0, "too_close_to_tell": 1}}, "PBE0-D3(BJ) against ωB97M-V": {"on_each_member's_sign": {"agree": 2, "disagree": 0}, "on_each_pair's_order": {"agree": 0, "disagree": 0, "too_close_to_tell": 1}, "mean_difference": 0.105, "mean_absolute_difference_as_percent_of_the_mean_size": 12.9, "mean_absolute_difference_in_changes_between_members_as_percent_of_their_mean_size": null}, "r²SCAN-D4 against ωB97M-V": {"on_each_member's_sign": {"agree": 2, "disagree": 0}, "on_each_pair's_order": {"agree": 0, "disagree": 0, "too_close_to_tell": 1}, "mean_difference": 0.025, "mean_absolute_difference_as_percent_of_the_mean_size": 14.1, "mean_absolute_difference_in_changes_between_members_as_percent_of_their_mean_size": null}, "B2GP-PLYP-D3(BJ) against ωB97M-V": {"on_each_member's_sign": {"agree": 2, "disagree": 0}, "on_each_pair's_order": {"agree": 0, "disagree": 0, "too_close_to_tell": 1}, "mean_difference": 0.0, "mean_absolute_difference_as_percent_of_the_mean_size": 1.2, "mean_absolute_difference_in_changes_between_members_as_percent_of_their_mean_size": null}, "CCSD(T) against ωB97M-V": {"on_each_member's_sign": {"agree": 2, "disagree": 0}, "on_each_pair's_order": {"agree": 0, "disagree": 0, "too_close_to_tell": 1}, "mean_difference": -0.09, "mean_absolute_difference_as_percent_of_the_mean_size": 11.0, "mean_absolute_difference_in_changes_between_members_as_percent_of_their_mean_size": null}}}, {"quantity": "the threshold at 0 K of dissociative ionisation, in eV", "methods_and_checks": ["A threshold is the least energy that an electron has to bring for the parts at rest, with no barrier or resonance calculated, and a negative one means that the step gives out energy. Single points in PySCF, in a triple-zeta basis with diffuse functions (quadruple zeta for CCSD(T)), on ωB97X-D3(BJ) structures, with a shared spin–orbit shift and, unless the value is vertical, zero-point energy. A member may never have been made. Each ion has the lowest form that any start reached. Other isomers weren't searched for, and may lie lower. The check that follows covers only the members that are marked as within it. On 16 measured thresholds of dissociative ionisation (of halomethanes, three hydrides and three carbonyls), ωB97M-V is off by a mean of 0.25 eV (2.1%), which passes the limit of 3% that was set beforehand, as do its trends."], "members": [{"member": "e⁻ + PI → P⁺ + I + 2 e⁻", "ωB97M-V": 12.38, "PBE0-D3(BJ)": 12.85, "r²SCAN-D4": 12.96, "B2GP-PLYP-D3(BJ)": 12.47, "CCSD(T)": 12.5}, {"member": "e⁻ + PH2I → PH2⁺ + I + 2 e⁻", "ωB97M-V": 11.78, "PBE0-D3(BJ)": 12.17, "r²SCAN-D4": 12.24, "B2GP-PLYP-D3(BJ)": 11.87, "CCSD(T)": 11.85}], "agreement": {"margin": 0.05, "all methods": {"on_each_member's_sign": {"agree": 2, "disagree": 0}, "on_each_pair's_order": {"agree": 1, "disagree": 0}}, "PBE0-D3(BJ) against ωB97M-V": {"on_each_member's_sign": {"agree": 2, "disagree": 0}, "on_each_pair's_order": {"agree": 1, "disagree": 0}, "mean_difference": 0.43, "mean_absolute_difference_as_percent_of_the_mean_size": 3.6, "mean_absolute_difference_in_changes_between_members_as_percent_of_their_mean_size": 13.3}, "r²SCAN-D4 against ωB97M-V": {"on_each_member's_sign": {"agree": 2, "disagree": 0}, "on_each_pair's_order": {"agree": 1, "disagree": 0}, "mean_difference": 0.52, "mean_absolute_difference_as_percent_of_the_mean_size": 4.3, "mean_absolute_difference_in_changes_between_members_as_percent_of_their_mean_size": 20.0}, "B2GP-PLYP-D3(BJ) against ωB97M-V": {"on_each_member's_sign": {"agree": 2, "disagree": 0}, "on_each_pair's_order": {"agree": 1, "disagree": 0}, "mean_difference": 0.09, "mean_absolute_difference_as_percent_of_the_mean_size": 0.7, "mean_absolute_difference_in_changes_between_members_as_percent_of_their_mean_size": 0.0}, "CCSD(T) against ωB97M-V": {"on_each_member's_sign": {"agree": 2, "disagree": 0}, "on_each_pair's_order": {"agree": 1, "disagree": 0}, "mean_difference": 0.095, "mean_absolute_difference_as_percent_of_the_mean_size": 0.8, "mean_absolute_difference_in_changes_between_members_as_percent_of_their_mean_size": 8.3}}}, {"quantity": "the threshold at 0 K of dissociative attachment, with the electron on what remains, in eV", "methods_and_checks": ["A threshold is the least energy that an electron has to bring for the parts at rest, with no barrier or resonance calculated, and a negative one means that the step gives out energy. Single points in PySCF, in a triple-zeta basis with diffuse functions (quadruple zeta for CCSD(T)), on ωB97X-D3(BJ) structures, with a shared spin–orbit shift and, unless the value is vertical, zero-point energy. A member may never have been made. Each ion has the lowest form that any start reached. Other isomers weren't searched for, and may lie lower. Thresholds of attachment aren't checked against measurements."], "members": [{"member": "e⁻ + PI → P⁻ + I", "ωB97M-V": 1.35, "PBE0-D3(BJ)": 1.57, "r²SCAN-D4": 1.57, "B2GP-PLYP-D3(BJ)": 1.46, "CCSD(T)": 1.33}, {"member": "e⁻ + PH2I → PH2⁻ + I", "ωB97M-V": 0.87, "PBE0-D3(BJ)": 1.03, "r²SCAN-D4": 0.96, "B2GP-PLYP-D3(BJ)": 0.96, "CCSD(T)": 0.84}], "agreement": {"margin": 0.05, "all methods": {"on_each_member's_sign": {"agree": 2, "disagree": 0}, "on_each_pair's_order": {"agree": 1, "disagree": 0}}, "PBE0-D3(BJ) against ωB97M-V": {"on_each_member's_sign": {"agree": 2, "disagree": 0}, "on_each_pair's_order": {"agree": 1, "disagree": 0}, "mean_difference": 0.19, "mean_absolute_difference_as_percent_of_the_mean_size": 17.1, "mean_absolute_difference_in_changes_between_members_as_percent_of_their_mean_size": 12.5}, "r²SCAN-D4 against ωB97M-V": {"on_each_member's_sign": {"agree": 2, "disagree": 0}, "on_each_pair's_order": {"agree": 1, "disagree": 0}, "mean_difference": 0.155, "mean_absolute_difference_as_percent_of_the_mean_size": 14.0, "mean_absolute_difference_in_changes_between_members_as_percent_of_their_mean_size": 27.1}, "B2GP-PLYP-D3(BJ) against ωB97M-V": {"on_each_member's_sign": {"agree": 2, "disagree": 0}, "on_each_pair's_order": {"agree": 1, "disagree": 0}, "mean_difference": 0.1, "mean_absolute_difference_as_percent_of_the_mean_size": 9.0, "mean_absolute_difference_in_changes_between_members_as_percent_of_their_mean_size": 4.2}, "CCSD(T) against ωB97M-V": {"on_each_member's_sign": {"agree": 2, "disagree": 0}, "on_each_pair's_order": {"agree": 1, "disagree": 0}, "mean_difference": -0.025, "mean_absolute_difference_as_percent_of_the_mean_size": 2.3, "mean_absolute_difference_in_changes_between_members_as_percent_of_their_mean_size": 2.1}}}]}